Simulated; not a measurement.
{"formula": "Na2InNpCl8", "space_group": "P-1", "property": "magnetic ground state among collinear orders", "method": {"name": "r²SCAN+rVV10", "program": "dft", "known_error": "On compounds of Ce, Yb and the actinides in our tests, it told rightly whether a magnet has a net moment or is an antiferromagnet in 29 of 41, and gave moments to 30 of 43 that have no magnetic order."}, "notes": ["The moments are spins alone, and a site's is that within a sphere whose radius is about 0.4 of its atom's shortest bond.", "The values with spin–orbit coupling rest on a further run, with no atom moved and the spins started along c. All the others leave it out. A small change in an actinide's spin doesn't show that the coupling matters little.", "A partly filled 5f shell has several states in r²SCAN, and a calculation can end in one that is up to 0.1 eV per atom above the lowest, with another gap and another ranking of the magnetic orders.", "The moments on neptunium are the spins alone, without the orbital moment, which opposes the spin and is usually as large or larger. The real moments on neptunium, and their order, may be quite different, or they may vanish.", "r²SCAN puts the filled 5f levels of neptunium too high and the empty ones too low, so the real gap may be much wider than r²SCAN's, as it was by 1.5 to 2 eV in our tests of three dioxides.", "With spin–orbit coupling a gap in r²SCAN+rVV10 is usually too narrow, so it needn't be nearer the real one than the gap without."], "caution": "Some of these results are doubtful; see the notes after them.", "values": {"magnetic_order": "ferromagnetic", "kind_of_order_is_decided_in_this_method": false, "net_moment_μB_per_formula_unit": 4.0, "magnetisation_T": 0.15, "site_moments_μB": {"Np": 3.66}, "with_spin_orbit": {"sizes_of_spin_moments_μB": {"Np": 3.53}, "net_spin_moment_μB_per_formula_unit": 3.88}, "without_it_on_the_same_k_points": {"sizes_of_spin_moments_μB": {"Np": 3.66}, "net_spin_moment_μB_per_formula_unit": 4.0}, "list_of_orders": [{"order": "spins opposed in none of the Np–Np pairs at 6.15 Å, none at 6.36 Å and all at 8.14 Å", "energy_meV_per_magnetic_atom": 0.0}, {"order": "parallel spins", "energy_meV_per_magnetic_atom": 0}, {"order": "spins opposed in all of the Np–Np pairs at 6.15 Å, none at 6.36 Å and all at 8.14 Å", "energy_meV_per_magnetic_atom": 0.1}, {"order": "spins opposed in all of the Np–Np pairs at 6.15 Å, none at 6.36 Å and none at 8.14 Å", "energy_meV_per_magnetic_atom": 0.1}]}, "structure": {"cell": {"a": 6.155, "b": 6.362, "c": 8.138, "alpha": 90.54, "beta": 90.76, "gamma": 92.35}, "sites": [["Na", "2i", 0.4998, 0.4979, 0.7583], ["In", "1a", 0, 0, 0], ["Np", "1b", 0, 0, 0.5], ["Cl", "2i", 0.2273, 0.8429, 0.7682], ["Cl", "2i", 0.235, 0.8528, 0.234], ["Cl", "2i", 0.2384, 0.3199, 0.9976], ["Cl", "2i", 0.262, 0.347, 0.4952]], "relaxed_in": "r²SCAN+rVV10", "starting_structure": "a calculated one from the Alexandria database"}, "ground_state": {"method": "r²SCAN+rVV10", "program": "dft", "energy_above_hull_meV_per_atom": 62}, "notes_on_the_results": {"notes": ["By their coarse meshes of k-points, the list's energies can be several meV off.", "The lowest orders that were compared lie within 1 meV per magnetic atom of each other, so in this method the crystal would order only below about 10 K, if at all, unless other pairs of spins couple more strongly.", "The magnetic order is undecided, since the lowest states are too close to rank with confidence. One of them has opposed spins and no net moment, and the values are for another.", "This is the lowest state found from eight collinear starts. The list's distances and energies, per Np, are from rougher runs with fewer k-points, on the structure relaxed from parallel spins. With the full k-points, and relaxed only where that promised a gain, the best other state lies within 0.1 meV per Np of it. The gap depends on the order: in r²SCAN+rVV10 and on the same k-points, another state, with opposed spins and no net moment, has a gap that is 0.07 eV wider. The list leaves out further states, from +0.1 up."]}}